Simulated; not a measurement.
{"material": "amorphous Mg₀.₉Er₀.₁O₁.₀₅ on Si", "family": "amorphous insulators on silicon, germanium and other cubic channels", "design": {"channel": "Si", "host": "Mg", "guest": "Er", "share": 0.1, "nitrogen": 0}, "what": "one periodic stack of amorphous Mg₀.₉Er₀.₁O₁.₀₅ and Si(001), with two interfaces", "formula": "Er6Mg58O83Si88", "method": "A stack is periodic, with two abrupt interfaces on Si(001), and has no native oxide, interlayer, hydrogen or fixed charge. The insulator has just enough extra anions to take the electrons of the faces' cut bonds. The insulator was melted and quenched between the faces by the learned potential PET-MAD, with every mass set to 25 u, under restraints that keep the channel whole, its back bonds free of anions, the anions apart and the film unpolarised. Then r²SCAN relaxed it for up to about eight steps at one k-point, with the channel's inner planes held, and lined up the two sides by the potentials at their atoms. The insulator's edges are medians over 6 cells of the glass alone, which PET-MAD quenched and r²SCAN relaxed. They are from PBE0 with 1/ε∞ of exact exchange, in one snapshot of PET-MAD's zero-point and 300 K vibrations. The channel's edges are HSE06's at r²SCAN's lattice, with the valence edge raised as spin–orbit coupling raises r²SCAN's. The code is our DFT code, but for the channel's lattice and spin–orbit shift and the glass's ε∞, which are VASP's.", "check_against_measurements": {"summary": "This method failed its check, against internal photoemission from one group on 12 channels and photoemission from seven groups on silicon. Between channels, a change in the insulator's conduction edge over the channel's valence edge was 0.68 eV off (root mean square), where 0.5 was allowed and predicting no change gives 0.70. A change of insulator was 0.69 eV off for electrons, against 0.64, and 0.87 for holes, against 0.92. Without silica, both were about twice as far off as predicting no change. Against internal photoemission, the conduction edges of insulators other than silica lay 0.5 eV too low on silicon, on average, and 0.5 eV too high on germanium. Barriers for holes were 0.7 eV too high on average, and Al₂O₃'s and HfO₂'s on silicon 0.9 to 2.3 eV too high. Nine of the alloy channels weren't compared, SiGe among them. The channel's gap, which the barrier for electrons subtracts, is unchecked, as are the density, the permittivity and the bonds.", "properties": {}}, "known_limit": "Where our DFT code holds a lanthanide's 4f shell in the core, it uses pslibrary's PAW files with an added f projector. That projector was set by agreement with VASP, so a repeat in VASP isn't wholly independent.", "caveats": ["The potential feels no long-range field, and it sets where the ions near the interface end up, and so the interface's dipole. Melting eight pairs again in r²SCAN moved their mean barriers by up to 0.7 eV, and the standard errors leave that out.", "A stack has a gap if r²SCAN gives it over 0.3 eV at its one k-point. The others are averaged in, and the mean is unsound if they are the majority.", "The learned potential treated Er as Y. DFT has Er with its 4f shell in the core, so the edges leave out any 4f levels.", "By our own rule, a cell is partly crystallised if its cations' strongest Bragg peak is over half a perfect crystal's. Glassy ones have 0.15 to 0.4 of it, and some lie between.", "The hybrid's gaps of these glasses can miss those of real films by about 2 eV either way. Silica's is 9.9 eV against a measured 8.9 (Afanas'ev and Stesmans, 2000)."], "against_photoemission": "This very pair wasn't compared. In the check's MgO on Si, the insulator's conduction edge over the channel's valence edge is 0.80 eV below one group's measured value, and the barrier for holes is 0.31 eV above what follows from that group's gap of the insulator. This design may miss by another amount.", "this_stack": {"electron_barrier_ev": 1.475, "hole_barrier_ev": 3.136, "r2scan_gap_at_one_k_point_ev": 1.127}, "mean_of_all_stacks": {"electron_barrier_ev": 1.345, "hole_barrier_ev": 3.266, "percent_with_a_gap": 100.0}, "partly_crystallised": false, "strongest_bragg_peak_of_the_cations": 0.188, "mean_atom_of_the_channel_faces": {"bonds_to_insulator_anions": 2.0, "bonds_to_insulator_cations": 0.062, "bonds_along_the_face": 0.0, "share_with_under_four_bonds": 0.0}, "largest_force_left_ev_angstrom": 0.036, "quench_ps": 14.4, "structure_from_learned_potential": {"lattice_angstrom": [[10.88, 0.0, 0.0], [0.0, 10.88, 0.0], [0.0, 0.0, 31.159]], "sites_fractional": [["Si", 0.9781, 0.985, 0.438], ["Si", 0.2869, 0.2665, 0.4317], ["Si", 0.0315, 0.4866, 0.4438], ["Si", 0.2182, 0.7168, 0.4384], ["Si", 0.5268, 0.001, 0.4327], ["Si", 0.7199, 0.2261, 0.4407], ["Si", 0.4829, 0.4801, 0.4321], ["Si", 0.7723, 0.7737, 0.4421], ["Si", 0.1338, 0.3695, 0.3915], ["Si", 0.3853, 0.1164, 0.3912], ["Si", 0.1192, 0.8695, 0.3953], ["Si", 0.3704, 0.6256, 0.3936], ["Si", 0.6239, 0.3668, 0.392], ["Si", 0.8698, 0.126, 0.3953], ["Si", 0.641, 0.8701, 0.3906], ["Si", 0.8773, 0.6114, 0.4026], ["Si", 0.9986, 0.2483, 0.3505], ["Si", 0.2473, 0.9954, 0.3507], ["Si", 0.9938, 0.7419, 0.3521], ["Si", 0.2505, 0.5013, 0.3482], ["Si", 0.4999, 0.2473, 0.3474], ["Si", 0.754, 0.003, 0.3479], ["Si", 0.5008, 0.7502, 0.3503], ["Si", 0.7526, 0.4998, 0.3523], ["Si", 0.125, 0.125, 0.3055], ["Si", 0.375, 0.375, 0.3055], ["Si", 0.125, 0.625, 0.3055], ["Si", 0.375, 0.875, 0.3055], ["Si", 0.625, 0.125, 0.3055], ["Si", 0.875, 0.375, 0.3055], ["Si", 0.625, 0.625, 0.3055], ["Si", 0.875, 0.875, 0.3055], ["Si", 0.0, 0.0, 0.2619], ["Si", 0.25, 0.25, 0.2619], ["Si", 0.0, 0.5, 0.2619], ["Si", 0.25, 0.75, 0.2619], ["Si", 0.5, 0.0, 0.2619], ["Si", 0.75, 0.25, 0.2619], ["Si", 0.5, 0.5, 0.2619], ["Si", 0.75, 0.75, 0.2619], ["Si", 0.125, 0.375, 0.2182], ["Si", 0.375, 0.125, 0.2182], ["Si", 0.125, 0.875, 0.2182], ["Si", 0.375, 0.625, 0.2182], ["Si", 0.625, 0.375, 0.2182], ["Si", 0.875, 0.125, 0.2182], ["Si", 0.625, 0.875, 0.2182], ["Si", 0.875, 0.625, 0.2182], ["Si", 0.0, 0.25, 0.1746], ["Si", 0.25, 0.0, 0.1746], ["Si", 0.0, 0.75, 0.1746], ["Si", 0.25, 0.5, 0.1746], ["Si", 0.5, 0.25, 0.1746], ["Si", 0.75, 0.0, 0.1746], ["Si", 0.5, 0.75, 0.1746], ["Si", 0.75, 0.5, 0.1746], ["Si", 0.125, 0.125, 0.1309], ["Si", 0.375, 0.375, 0.1309], ["Si", 0.125, 0.625, 0.1309], ["Si", 0.375, 0.875, 0.1309], ["Si", 0.625, 0.125, 0.1309], ["Si", 0.875, 0.375, 0.1309], ["Si", 0.625, 0.625, 0.1309], ["Si", 0.875, 0.875, 0.1309], ["Si", 0.9917, 0.0047, 0.0867], ["Si", 0.2471, 0.2556, 0.0881], ["Si", 0.9992, 0.4997, 0.087], ["Si", 0.2469, 0.7565, 0.0871], ["Si", 0.4969, 1.0, 0.088], ["Si", 0.7441, 0.2562, 0.0863], ["Si", 0.4973, 0.5013, 0.0867], ["Si", 0.7507, 0.7524, 0.0863], ["Si", 0.1269, 0.3799, 0.0425], ["Si", 0.363, 0.1206, 0.0467], ["Si", 0.1175, 0.8805, 0.0437], ["Si", 0.3734, 0.6313, 0.0443], ["Si", 0.6154, 0.3758, 0.0402], ["Si", 0.869, 0.1348, 0.0422], ["Si", 0.6262, 0.8841, 0.0433], ["Si", 0.8724, 0.6201, 0.0427], ["Si", 0.0094, 0.2469, 0.9996], ["Si", 0.2114, 0.0332, 0.0009], ["Si", 0.0148, 0.7332, 0.0024], ["Si", 0.236, 0.5251, 0.9995], ["Si", 0.4912, 0.2301, 0.0019], ["Si", 0.7191, 0.0365, 0.999], ["Si", 0.5183, 0.7389, 0.0031], ["Si", 0.727, 0.5193, 0.9972], ["O", 0.1131, 0.387, 0.6184], ["O", 0.0235, 0.5598, 0.8969], ["Mg", 0.1214, 0.9806, 0.7482], ["Mg", 0.5812, 0.3288, 0.6043], ["O", 0.0782, 0.3789, 0.8049], ["Er", 0.1439, 0.5598, 0.6634], ["O", 0.2695, 0.195, 0.8602], ["Mg", 0.6855, 0.0301, 0.6047], ["O", 0.6013, 0.1678, 0.6324], ["Mg", 0.9774, 0.7252, 0.5945], ["Mg", 0.8223, 0.6624, 0.7797], ["O", 0.3895, 0.3692, 0.4507], ["Mg", 0.4301, 0.1223, 0.6469], ["Mg", 0.7037, 0.2164, 0.6836], ["O", 0.9592, 0.8766, 0.8735], ["O", 0.5423, 0.296, 0.5427], ["O", 0.0257, 0.0512, 0.4809], ["Mg", 0.2734, 0.6053, 0.536], ["O", 0.2814, 0.5044, 0.9498], ["O", 0.3448, 0.3074, 0.7784], ["O", 0.5224, 0.286, 0.8838], ["O", 0.1291, 0.6349, 0.9888], ["O", 0.1085, 0.8933, 0.8034], ["O", 0.3956, 0.1393, 0.7065], ["Mg", 0.4296, 0.2263, 0.8294], ["Mg", 0.4441, 0.726, 0.6884], ["Er", 0.7329, 0.9019, 0.7233], ["Mg", 0.9307, 0.0218, 0.6609], ["Mg", 0.1608, 0.6383, 0.9254], ["Er", 0.2976, 0.4973, 0.7606], ["O", 0.4894, 0.775, 0.9535], ["Mg", 0.9135, 0.2994, 0.8167], ["Mg", 0.1227, 0.7186, 0.7885], ["Mg", 0.9015, 0.4307, 0.9179], ["Mg", 0.6986, 0.3965, 0.7599], ["Mg", 0.1338, 0.8799, 0.8651], ["O", 0.2675, 0.9992, 0.9543], ["Mg", 0.7112, 0.7844, 0.6238], ["Mg", 0.3814, 0.6715, 0.8583], ["Mg", 0.0637, 0.4417, 0.5552], ["O", 0.6182, 0.1129, 0.4562], ["O", 0.7564, 1.0, 0.9499], ["O", 0.2566, 0.9071, 0.7169], ["O", 0.1009, 0.633, 0.5578], ["O", 0.9461, 0.8555, 0.5514], ["Mg", 0.3218, 0.1411, 0.9158], ["Mg", 0.2522, 0.2372, 0.7219], ["O", 0.4475, 0.015, 0.8966], ["O", 0.4706, 0.9097, 0.4674], ["O", 0.3881, 0.955, 0.6231], ["Mg", 0.55, 0.6915, 0.7718], ["Mg", 0.475, 0.8214, 0.5957], ["O", 0.6222, 0.6312, 0.9917], ["Er", 0.6164, 0.1153, 0.9067], ["Mg", 0.5706, 0.6774, 0.5158], ["Mg", 0.2943, 0.3726, 0.604], ["O", 0.8863, 0.1206, 0.8034], ["O", 0.535, 0.8372, 0.7304], ["O", 0.6741, 0.559, 0.7928], ["O", 0.6044, 0.1352, 0.9841], ["Er", 0.642, 0.4291, 0.8518], ["Mg", 0.6822, 0.8285, 0.8443], ["Mg", 0.0844, 0.5212, 0.8393], ["Mg", 0.0364, 0.0116, 0.5576], ["O", 0.2405, 0.2153, 0.4774], ["Mg", 0.3097, 0.049, 0.5766], ["O", 0.0533, 0.7469, 0.6504], ["O", 0.7818, 0.8387, 0.7929], ["O", 0.7691, 0.9378, 0.6521], ["Mg", 0.9218, 0.1717, 0.74], ["Mg", 0.4192, 0.41, 0.92], ["Mg", 0.1842, 0.2356, 0.8069], ["Mg", 0.074, 0.2218, 0.4935], ["O", 0.0289, 0.1935, 0.553], ["O", 0.2001, 0.9343, 0.5478], ["O", 0.1157, 0.1585, 0.7522], ["O", 0.2696, 0.4241, 0.5446], ["O", 0.6394, 0.8708, 0.5749], ["O", 0.4616, 0.0741, 0.7909], ["Mg", 0.9213, 0.3579, 0.6406], ["O", 0.6314, 0.5432, 0.5552], ["Mg", 0.7018, 0.1168, 0.7991], ["Er", 0.212, 0.8745, 0.6508], ["O", 0.8294, 0.6587, 0.6167], ["Mg", 0.8505, 0.2358, 0.5426], ["Mg", 0.7707, 0.5162, 0.589], ["O", 0.2464, 0.6065, 0.8198], ["Mg", 0.5845, 0.1281, 0.5226], ["O", 0.4229, 0.693, 0.5546], ["O", 0.7502, 0.0827, 0.548], ["O", 0.2955, 0.1964, 0.6107], ["Mg", 0.0193, 0.44, 0.7398], ["Mg", 0.9176, 0.6933, 0.8727], ["Mg", 0.6217, 0.6506, 0.9248], ["O", 0.5054, 0.7804, 0.8293], ["O", 0.5967, 0.3372, 0.7146], ["O", 0.7554, 0.2915, 0.4863], ["O", 0.4095, 0.088, 0.5283], ["O", 0.446, 0.4343, 0.628], ["O", 0.1089, 0.631, 0.7347], ["O", 0.7503, 0.5006, 0.946], ["O", 0.2996, 0.6914, 0.6531], ["O", 0.0751, 0.0284, 0.6239], ["O", 0.7118, 0.7606, 0.4894], ["Mg", 0.3293, 0.9366, 0.5022], ["Mg", 0.6326, 0.4175, 0.5109], ["O", 0.0198, 0.4026, 0.4871], ["O", 0.8243, 0.371, 0.8651], ["Mg", 0.4128, 0.9787, 0.7373], ["O", 0.5008, 0.552, 0.8894], ["O", 0.9565, 0.4884, 0.6818], ["O", 0.6602, 0.0104, 0.8506], ["O", 0.9704, 0.6451, 0.8144], ["Mg", 0.3691, 0.8775, 0.9275], ["O", 0.5477, 0.5382, 0.474], ["Mg", 0.1021, 0.7929, 0.5252], ["Mg", 0.7767, 0.8939, 0.5314], ["O", 0.9686, 0.7817, 0.9571], ["O", 0.8893, 0.1987, 0.6727], ["O", 0.1116, 0.1397, 0.9873], ["O", 0.8826, 0.3862, 0.5765], ["O", 0.9595, 0.9402, 0.7192], ["O", 0.1959, 0.4061, 0.7109], ["Mg", 0.9822, 0.7554, 0.7067], ["O", 0.2496, 0.7664, 0.4867], ["Mg", 0.5392, 0.4701, 0.6804], ["O", 0.7495, 0.7412, 0.8935], ["O", 0.124, 0.6046, 0.4538], ["O", 0.9515, 0.313, 0.9594], ["O", 0.4576, 0.5824, 0.7292], ["O", 0.5582, 0.7015, 0.6402], ["O", 0.8786, 0.879, 0.4544], ["Mg", 0.4985, 0.5806, 0.597], ["Mg", 0.4814, 0.9608, 0.8364], ["Mg", 0.1133, 0.2021, 0.6101], ["Mg", 0.3669, 0.2787, 0.5203], ["Mg", 0.8061, 0.5744, 0.6722], ["O", 0.4113, 0.2628, 0.9591], ["O", 0.8117, 0.6991, 0.7175], ["O", 0.2562, 0.7717, 0.8942], ["O", 0.7007, 0.0989, 0.7354], ["Mg", 0.5065, 0.2176, 0.749], ["O", 0.7045, 0.4384, 0.6435], ["Mg", 0.8538, 0.8737, 0.9236], ["O", 0.6137, 0.284, 0.8027], ["O", 0.8686, 0.3474, 0.7574], ["Mg", 0.9251, 0.9444, 0.8145]]}, "structure_after_r2scan": {"lattice_angstrom": [[10.88, 0.0, 0.0], [0.0, 10.88, 0.0], [0.0, 0.0, 31.159]], "sites_fractional": [["Si", 0.9792, 0.9869, 0.4368], ["Si", 0.2893, 0.2676, 0.4325], ["Si", 0.0327, 0.488, 0.4425], ["Si", 0.2205, 0.7175, 0.4374], ["Si", 0.5293, 0.0027, 0.432], ["Si", 0.7213, 0.2267, 0.4399], ["Si", 0.4854, 0.4817, 0.4311], ["Si", 0.7745, 0.7752, 0.4414], ["Si", 0.1352, 0.3686, 0.3915], ["Si", 0.3852, 0.1171, 0.3916], ["Si", 0.1214, 0.871, 0.3952], ["Si", 0.3724, 0.6268, 0.3931], ["Si", 0.6254, 0.3673, 0.3915], ["Si", 0.8703, 0.1268, 0.3946], ["Si", 0.6423, 0.8704, 0.3902], ["Si", 0.8773, 0.6111, 0.4027], ["Si", 0.9994, 0.2489, 0.35], ["Si", 0.2484, 0.9963, 0.3504], ["Si", 0.9945, 0.7425, 0.3522], ["Si", 0.2512, 0.5014, 0.348], ["Si", 0.4999, 0.2473, 0.3474], ["Si", 0.7543, 0.0032, 0.3474], ["Si", 0.5017, 0.7513, 0.3498], ["Si", 0.7532, 0.5002, 0.3516], ["Si", 0.125, 0.125, 0.3055], ["Si", 0.375, 0.375, 0.3055], ["Si", 0.125, 0.625, 0.3055], ["Si", 0.375, 0.875, 0.3055], ["Si", 0.625, 0.125, 0.3055], ["Si", 0.875, 0.375, 0.3055], ["Si", 0.625, 0.625, 0.3055], ["Si", 0.875, 0.875, 0.3055], ["Si", 0.0, 0.0, 0.2619], ["Si", 0.25, 0.25, 0.2619], ["Si", 0.0, 0.5, 0.2619], ["Si", 0.25, 0.75, 0.2619], ["Si", 0.5, 0.0, 0.2619], ["Si", 0.75, 0.25, 0.2619], ["Si", 0.5, 0.5, 0.2619], ["Si", 0.75, 0.75, 0.2619], ["Si", 0.125, 0.375, 0.2182], ["Si", 0.375, 0.125, 0.2182], ["Si", 0.125, 0.875, 0.2182], ["Si", 0.375, 0.625, 0.2182], ["Si", 0.625, 0.375, 0.2182], ["Si", 0.875, 0.125, 0.2182], ["Si", 0.625, 0.875, 0.2182], ["Si", 0.875, 0.625, 0.2182], ["Si", 0.0, 0.25, 0.1746], ["Si", 0.25, 0.0, 0.1746], ["Si", 0.0, 0.75, 0.1746], ["Si", 0.25, 0.5, 0.1746], ["Si", 0.5, 0.25, 0.1746], ["Si", 0.75, 0.0, 0.1746], ["Si", 0.5, 0.75, 0.1746], ["Si", 0.75, 0.5, 0.1746], ["Si", 0.125, 0.125, 0.1309], ["Si", 0.375, 0.375, 0.1309], ["Si", 0.125, 0.625, 0.1309], ["Si", 0.375, 0.875, 0.1309], ["Si", 0.625, 0.125, 0.1309], ["Si", 0.875, 0.375, 0.1309], ["Si", 0.625, 0.625, 0.1309], ["Si", 0.875, 0.875, 0.1309], ["Si", 0.9925, 0.004, 0.0864], ["Si", 0.2479, 0.2543, 0.0879], ["Si", 0.0006, 0.4985, 0.087], ["Si", 0.2476, 0.7556, 0.0871], ["Si", 0.4977, 0.999, 0.0878], ["Si", 0.7447, 0.2548, 0.086], ["Si", 0.4987, 0.5007, 0.0865], ["Si", 0.7518, 0.7509, 0.0862], ["Si", 0.1281, 0.3788, 0.0422], ["Si", 0.3632, 0.1187, 0.0462], ["Si", 0.1179, 0.878, 0.0432], ["Si", 0.375, 0.6311, 0.0441], ["Si", 0.6157, 0.3745, 0.0396], ["Si", 0.8698, 0.1341, 0.0414], ["Si", 0.6272, 0.8822, 0.043], ["Si", 0.8735, 0.618, 0.0426], ["Si", 0.0117, 0.2461, 0.9989], ["Si", 0.2119, 0.0305, 0.0004], ["Si", 0.0158, 0.7297, 0.0019], ["Si", 0.2385, 0.5239, 0.9995], ["Si", 0.4919, 0.2276, 0.0016], ["Si", 0.7196, 0.0343, 0.9986], ["Si", 0.5205, 0.7372, 0.0023], ["Si", 0.7283, 0.5178, 0.9968], ["O", 0.1167, 0.3912, 0.6189], ["O", 0.0306, 0.5599, 0.8961], ["Mg", 0.1278, 0.9844, 0.7492], ["Mg", 0.5867, 0.3303, 0.6043], ["O", 0.0834, 0.3832, 0.8026], ["Er", 0.1468, 0.5629, 0.6645], ["O", 0.2787, 0.2114, 0.8608], ["Mg", 0.6938, 0.0333, 0.6051], ["O", 0.6057, 0.1689, 0.6325], ["Mg", 0.9828, 0.7289, 0.5948], ["Mg", 0.8267, 0.6654, 0.7798], ["O", 0.391, 0.3723, 0.449], ["Mg", 0.433, 0.1243, 0.6459], ["Mg", 0.7102, 0.2151, 0.684], ["O", 0.9617, 0.8755, 0.8739], ["O", 0.5459, 0.2955, 0.5429], ["O", 0.0244, 0.0567, 0.4793], ["Mg", 0.2774, 0.6082, 0.5361], ["O", 0.2873, 0.501, 0.9501], ["O", 0.3508, 0.3151, 0.7774], ["O", 0.5374, 0.2853, 0.8839], ["O", 0.1316, 0.6331, 0.9876], ["O", 0.1149, 0.8957, 0.8043], ["O", 0.4003, 0.1429, 0.7058], ["Mg", 0.4385, 0.2327, 0.8298], ["Mg", 0.45, 0.7271, 0.688], ["Er", 0.7397, 0.9021, 0.7233], ["Mg", 0.9387, 0.0216, 0.6611], ["Mg", 0.1696, 0.6332, 0.9246], ["Er", 0.2999, 0.5031, 0.7588], ["O", 0.4914, 0.7749, 0.9527], ["Mg", 0.9205, 0.3006, 0.8159], ["Mg", 0.1303, 0.7217, 0.7881], ["Mg", 0.9078, 0.4319, 0.9173], ["Mg", 0.7043, 0.3978, 0.7597], ["Mg", 0.1358, 0.8768, 0.866], ["O", 0.2653, 0.9969, 0.9531], ["Mg", 0.7156, 0.7873, 0.6238], ["Mg", 0.387, 0.6703, 0.8569], ["Mg", 0.0683, 0.4457, 0.5555], ["O", 0.62, 0.1144, 0.4559], ["O", 0.7549, 0.9992, 0.949], ["O", 0.2618, 0.909, 0.7176], ["O", 0.1038, 0.6361, 0.5572], ["O", 0.9482, 0.8574, 0.5511], ["Mg", 0.3204, 0.142, 0.9157], ["Mg", 0.2565, 0.2405, 0.7215], ["O", 0.4459, 0.0165, 0.8956], ["O", 0.4737, 0.9119, 0.467], ["O", 0.3872, 0.955, 0.6236], ["Mg", 0.5556, 0.6934, 0.7713], ["Mg", 0.4798, 0.8251, 0.5954], ["O", 0.6239, 0.6295, 0.9903], ["Er", 0.6141, 0.1116, 0.9074], ["Mg", 0.5734, 0.6771, 0.5149], ["Mg", 0.2973, 0.3775, 0.605], ["O", 0.8915, 0.1212, 0.8053], ["O", 0.5431, 0.8406, 0.7296], ["O", 0.6795, 0.5601, 0.7928], ["O", 0.6041, 0.1317, 0.984], ["Er", 0.65, 0.4296, 0.8512], ["Mg", 0.6848, 0.8308, 0.8438], ["Mg", 0.0881, 0.5238, 0.8379], ["Mg", 0.039, 0.0127, 0.5576], ["O", 0.2454, 0.2175, 0.4787], ["Mg", 0.3072, 0.0466, 0.5769], ["O", 0.0585, 0.749, 0.6509], ["O", 0.7849, 0.8418, 0.7923], ["O", 0.7752, 0.9389, 0.6528], ["Mg", 0.9187, 0.1644, 0.7406], ["Mg", 0.4264, 0.4069, 0.9193], ["Mg", 0.1929, 0.2436, 0.8067], ["Mg", 0.077, 0.2241, 0.4931], ["O", 0.0338, 0.195, 0.553], ["O", 0.2001, 0.9354, 0.5456], ["O", 0.1216, 0.1622, 0.7525], ["O", 0.2734, 0.4274, 0.5453], ["O", 0.6441, 0.8759, 0.5751], ["O", 0.4657, 0.079, 0.7904], ["Mg", 0.9258, 0.3614, 0.6405], ["O", 0.635, 0.5439, 0.5545], ["Mg", 0.7066, 0.119, 0.7997], ["Er", 0.2174, 0.8731, 0.6526], ["O", 0.834, 0.6617, 0.6162], ["Mg", 0.855, 0.2393, 0.542], ["Mg", 0.775, 0.5192, 0.5884], ["O", 0.2523, 0.6068, 0.8183], ["Mg", 0.5874, 0.127, 0.5234], ["O", 0.4275, 0.6963, 0.5542], ["O", 0.7556, 0.0857, 0.5479], ["O", 0.2995, 0.2, 0.6085], ["Mg", 0.0241, 0.4316, 0.7388], ["Mg", 0.9214, 0.6924, 0.8728], ["Mg", 0.6241, 0.6487, 0.9238], ["O", 0.5084, 0.7828, 0.8282], ["O", 0.6032, 0.3365, 0.7142], ["O", 0.7577, 0.2929, 0.4854], ["O", 0.4135, 0.0841, 0.5297], ["O", 0.4516, 0.4355, 0.6279], ["O", 0.1202, 0.6347, 0.7339], ["O", 0.7547, 0.4979, 0.9457], ["O", 0.3028, 0.6926, 0.6537], ["O", 0.085, 0.0275, 0.6239], ["O", 0.7142, 0.7627, 0.4889], ["Mg", 0.333, 0.9354, 0.502], ["Mg", 0.6341, 0.4176, 0.5105], ["O", 0.0225, 0.4058, 0.4864], ["O", 0.8334, 0.3822, 0.8628], ["Mg", 0.4189, 0.9817, 0.7367], ["O", 0.5062, 0.549, 0.8876], ["O", 0.9617, 0.4914, 0.6821], ["O", 0.6608, 0.0122, 0.8511], ["O", 0.9764, 0.6509, 0.8138], ["Mg", 0.3709, 0.8773, 0.9268], ["O", 0.5504, 0.5388, 0.4731], ["Mg", 0.1031, 0.7939, 0.5239], ["Mg", 0.7797, 0.8962, 0.5312], ["O", 0.9655, 0.7782, 0.957], ["O", 0.8956, 0.199, 0.6706], ["O", 0.1126, 0.1373, 0.9871], ["O", 0.8872, 0.3895, 0.5759], ["O", 0.9661, 0.9426, 0.7199], ["O", 0.2019, 0.409, 0.7097], ["Mg", 0.9889, 0.7578, 0.7074], ["O", 0.2534, 0.7647, 0.486], ["Mg", 0.5453, 0.47, 0.6804], ["O", 0.7512, 0.7397, 0.8924], ["O", 0.1237, 0.6071, 0.4519], ["O", 0.9586, 0.3101, 0.9573], ["O", 0.4625, 0.5835, 0.729], ["O", 0.562, 0.7051, 0.6394], ["O", 0.8813, 0.8797, 0.4532], ["Mg", 0.5033, 0.5827, 0.5969], ["Mg", 0.4837, 0.9633, 0.8357], ["Mg", 0.1163, 0.2045, 0.6105], ["Mg", 0.3679, 0.2749, 0.524], ["Mg", 0.8126, 0.5783, 0.6719], ["O", 0.4153, 0.2587, 0.9577], ["O", 0.8175, 0.7031, 0.7174], ["O", 0.2602, 0.7688, 0.8934], ["O", 0.7209, 0.0981, 0.7357], ["Mg", 0.505, 0.2263, 0.7493], ["O", 0.7094, 0.4428, 0.6431], ["Mg", 0.8537, 0.8727, 0.9235], ["O", 0.6183, 0.288, 0.8024], ["O", 0.8723, 0.3428, 0.7563], ["Mg", 0.9292, 0.945, 0.8153]]}, "definitions": "The barrier for holes is the channel's valence edge less the insulator's, and that for electrons is the insulator's conduction edge less the channel's. By our own rule, the glass's valence edge passes over one filled level for every 20 anions, which in oxides usually puts it 0.2 to 0.7 eV under the highest, and with nitrogen can put it further. Its conduction edge passes over up to as many empty levels that are spread over fewer than ten atoms.", "run_times": ["r²SCAN and HSE06 on the channel's crystal in our DFT code (8 atoms): 26 s on 16 vCPUs (Intel Xeon).", "melt, quench and vibrations of the glass with PET-MAD, 6 runs (127 atoms): 2,416 to 4,914 s each on 4 vCPUs (AMD EPYC).", "r²SCAN relaxation of the glass in our DFT code, 6 runs (127 atoms): 171 to 500 s each on 16 vCPUs (AMD EPYC, Intel Xeon).", "levels of the glass in our DFT code, once with HSE06 and twice with dielectric-dependent PBE0, 6 runs (127 atoms): 329 to 1,251 s each on 16 vCPUs (AMD EPYC, Intel Xeon).", "melt and quench of the insulator on the channel with PET-MAD, 10 runs (235 atoms): 672 to 1,534 s each on 16 vCPUs (AMD EPYC, Intel Xeon).", "r²SCAN relaxation of the stack in our DFT code, 10 runs (235 atoms): 161 to 289 s each on 16 vCPUs (AMD EPYC, Intel Xeon)."]}